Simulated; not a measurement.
{"formula": "Sr2GaO3Cl", "space_group": "P4/nmm", "property": "effective masses", "method": {"name": "r²SCAN without spin–orbit coupling or phonons, as the bare bands' conductivity masses, averaged over each edge's carriers at 300 K", "program": "The DFT code and BoltzTraP2 26.3.1", "known_error": "In our tests against HSE06 with spin–orbit coupling, r²SCAN's mean masses were 8% off for the electrons of 12 semiconductors and 13% off for the holes of nine, which were mostly too light."}, "notes": ["A carrier's mass is the harmonic mean over directions.", "The distance to the next band is the least at one k-point, among the states within 0.1 eV of the edge.", "Values are capped at 50 mₑ. A heavier mass is only rough, and the interpolation's noise can make it far too light.", "The remaining notes are on the crystal's structure and ground state.", "The gap in r²SCAN is typically 20 to 30% too narrow, by our tests."], "caution": "Some of these results are doubtful; see the notes after them.", "structure": {"origin_choice": 2, "cell": {"a": 3.881, "c": 14.55}, "sites": [["Sr", "2c", 0.25, 0.25, 0.0938], ["Sr", "2c", 0.25, 0.25, 0.3413], ["Ga", "2c", 0.25, 0.25, 0.7968], ["O", "2c", 0.25, 0.25, 0.9254], ["O", "4f", 0.75, 0.25, 0.2283], ["Cl", "2c", 0.25, 0.25, 0.5775]], "relaxed_in": "r²SCAN", "starting_structure": "a calculated one, made by putting other elements into a structure from the Materials Project or the Crystallography Open Database and relaxing it with the learned potential PET-OMat"}, "values": {"electron_mass_mₑ": 0.43, "electron_masses_by_direction_mₑ": {"in the ab plane": 0.31, "along c": 1.6}, "electron_density_of_states_mass_mₑ": 0.49, "effective_density_of_conduction_states_at_300_K_per_cm3": 8.6e+18, "conduction_bottom_at": "Γ", "distance_to_the_next_conduction_band_eV": 0.13, "hole_mass_mₑ": 1.6, "hole_masses_by_direction_mₑ": {"in the ab plane": 1.1, "along c": "over 50"}, "hole_density_of_states_mass_mₑ": 3.3, "effective_density_of_valence_states_at_300_K_per_cm3": 1.5e+20, "valence_top_at": "M", "distance_to_the_next_valence_band_eV": 0.0}, "ground_state": {"method": "r²SCAN", "program": "dft", "energy_above_hull_meV_per_atom": 0, "magnetic_order": "none"}, "notes_on_the_results": {"notes": ["Holes, whose edge lies at M: 1.08 mₑ in the ab plane and over 31000 along c, with a harmonic mean of 1.62. Their density-of-states mass, with all bands and valleys, is 3.32 mₑ. Two bands meet at the edge, to within 5 meV.", "HSE06 puts the valence top at A, so the holes' masses may differ from these."]}, "run_times": {"this_property": ["r²SCAN single point with band energies, 3 runs (14 atoms, 50 k-points): from 7 s (bands at 1 k-point) to 17 s (bands at 70 k-points) on 4 vCPUs, summing to 37 s.", "r²SCAN single point with band energies, 4 runs (14 atoms, 50 k-points): from 9 s (bands at 112 k-points) to 19 s (bands at 320 k-points) on 16 vCPUs (AMD EPYC), summing to 58 s.", "BoltzTraP2, band interpolation and Boltzmann transport (14 atoms, 6 bands, 324 irreducible k-points): 11 s on 4 vCPUs (AMD EPYC).", "Together these used 19 vCPU-minutes."]}}